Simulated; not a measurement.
{"formula": "MnHfSb2O8", "space_group": "Cmmm", "property": "dielectric response", "method": {"name": "r²SCAN+U (U = 1.7 eV on Mn) finite displacements for the vibrations and the Born charges, by forces and Berry phases, and HSE06 perturbation theory for the electronic permittivity, at 0 K, in its magnetic order and averaged over that order's domains", "program": "dft", "known_error": "In our tests of this method on magnetic insulators in which HSE06 gave a value, most of them with a U, the electronic permittivity was typically 5% from the measured one (12 crystals, whose mean errors reached 10%), and the static one typically 7% (15, many measured at room temperature, whose mean errors reached 21%)."}, "notes": ["Perturbation theory here doesn't take r²SCAN with spin, so the electronic permittivity is HSE06's, on the same structure.", "The indices and the reflectance, at normal incidence, hold well below the gap and above the vibrations, and the polarisability is by Clausius and Mossotti's relation. A single permittivity is a mean over directions, and the single index and the reflectance follow from the mean electronic permittivity. The principal indices are listed lowest first, and the birefringence is their spread.", "Tensors have x along a and y in the plane of a and b, and a Born tensor is that of the atom at its site's listed position, with a row for each direction of the field. An element's sites are numbered in the structure's order.", "The listed frequencies are harmonic, at Γ and transverse, with each degenerate set given once. Stability away from Γ wasn't calculated.", "The values leave out spin–orbit coupling.", "The remaining notes are on the crystal's structure and ground state.", "In our tests on oxides of divalent Mn or Ni, the gap in r²SCAN with a U was mostly too narrow, by up to 1.8 eV.", "r²SCAN+U can choose the wrong magnetic order, or give one to a crystal that really has none."], "caution": "Some of these results are doubtful; see the notes after them.", "structure": {"cell": {"a": 6.668, "b": 6.902, "c": 6.286}, "sites": [["Mn", "2a", 0, 0, 0], ["Hf", "2d", 0, 0, 0.5], ["Sb", "4l", 0, 0.5, 0.2463], ["O", "4i", 0, 0.3145, 0], ["O", "4j", 0, 0.3108, 0.5], ["O", "8o", 0.2084, 0, 0.261]], "relaxed_in": "r²SCAN+U (U = 1.7 eV on Mn)", "starting_structure": "a calculated one from the Alexandria database"}, "values": {"static_permittivity": 13.6, "electronic_permittivity": 4.06, "ionic_permittivity": 9.54, "refractive_index": 2.01, "principal_refractive_indices": [1.921, 2.05, 2.069], "birefringence": 0.148, "reflectance_below_the_gap": 0.113, "electronic_polarisability_Å3_per_formula_unit": 17.4, "static_permittivity_tensor": [[13.1, 0, 0], [0, 14.8, 0], [0, 0, 12.9]], "electronic_permittivity_tensor": [[4.2, 0, 0], [0, 3.69, 0], [0, 0, 4.28]], "born_charges_e": [{"site": "Mn", "mean": 2.48, "tensor": [[2.29, 0, 0], [0, 2.59, 0], [0, 0, 2.55]]}, {"site": "Hf", "mean": 5.54, "tensor": [[5.9, 0, 0], [0, 5.37, 0], [0, 0, 5.35]]}, {"site": "Sb", "mean": 4.91, "tensor": [[5.29, 0, 0], [0, 3.8, 0], [0, 0, 5.66]]}, {"site": "O1", "mean": -1.98, "tensor": [[-1.3, 0, 0], [0, -2.06, 0], [0, 0, -2.58]]}, {"site": "O2", "mean": -2.33, "tensor": [[-1.41, 0, 0], [0, -3.19, 0], [0, 0, -2.38]]}, {"site": "O3", "mean": -2.31, "tensor": [[-3.34, 0, 0.82], [0, -1.27, 0], [0.67, 0, -2.32]]}], "infrared_active_frequencies_cm-1": [125, 140, 143, 203, 226, 263, 276, 281, 354, 364, 467, 484, 492, 550, 559, 636, 695], "permittivity_that_each_adds": [0.0, 0.01, 0.56, 2.15, 1.57, 0.0, 0.33, 0.03, 0.58, 2.53, 0.0, 0.21, 0.25, 0.4, 0.11, 0.78, 0.03], "other_optical_frequencies_cm-1": [123, 145, 206, 259, 274, 302, 326, 404, 407, 445, 525, 529, 632, 651, 680, 792], "highest_polar_longitudinal_frequency_cm-1": 826}, "ground_state": {"method": "r²SCAN+U", "program": "dft", "energy_above_hull_meV_per_atom": 29, "magnetic_order": "antiferromagnetic"}, "notes_on_the_results": {"notes": ["Of the 9.54 that the ions add to the mean permittivity, 2.53 comes from the vibration at 364 cm⁻¹ (kinetic energy 80% O), 2.15 from that at 203 cm⁻¹ (53% Mn and 35% O) and 1.57 from that at 226 cm⁻¹ (40% O, 27% Hf and 25% Mn). The lowest vibration that adds 0.1 or more is at 143 cm⁻¹ (59% Hf and 30% Mn), and adds 0.56. The polar vibrations' mean frequency, weighted by what each adds and taken over inverse squares, is 257 cm⁻¹.", "The lowest optical vibration's kinetic energy is 100% O, and the highest one's 100% O.", "Where the gap without exact exchange is narrow or closed, as it is here, HSE06's electronic permittivity can be far off.", "The structure's symmetry forbids piezoelectricity.", "For comparison, the crystal was relaxed again and calculated wholly in PBEsol, with a U of 3.9 eV on Mn. Its volume there is 0.4% larger. Its gap on the k-mesh is then 0.67 eV. That gives a mean electronic permittivity of 4.86 and a static one of 15.2, with the lowest vibration at 115 cm⁻¹. That relaxation, and any run in PBEsol with phonons or Berry phases, count in this record's times, but not in its values."]}, "run_times": {"this_property": ["r²SCAN+U finite-difference Γ-point phonons with their ground state (24 atoms, 80 k-points, spin-polarised): 9.9 min on 16 vCPUs (AMD EPYC).", "r²SCAN+U single point with Berry-phase polarisation, 22 runs (24 atoms, 200 k-points, spin-polarised): 17 s to 2.4 min each on 16 vCPUs, summing to 21 min.", "HSE06 single point (24 atoms, 30 k-points, spin-polarised): 67 s on 16 vCPUs (Intel Xeon).", "HSE06 DFPT permittivity and Born charges with their ground state (24 atoms, 30 k-points, further k-points of its own for the field's response, spin-polarised): 15 min on 32 vCPUs (Intel Xeon).", "PBEsol+U single point (24 atoms, 32 k-points, spin-polarised): 20 s on 4 vCPUs (AMD EPYC).", "PBEsol+U single point (24 atoms, 128 k-points, spin-polarised): 18 s on 16 vCPUs (AMD EPYC).", "PBEsol+U relaxation (24 atoms, 72 k-points, spin-polarised, 6 steps): 22 s on 16 vCPUs (AMD EPYC).", "PBEsol+U single point with band energies, 2 runs (24 atoms, 128 k-points, spin-polarised): 20 s (bands at 20 k-points) and 36 s (bands at 132 k-points) on 16 vCPUs (AMD EPYC).", "PBEsol+U DFPT Γ-point phonons, permittivity and Born charges with their ground state (24 atoms, 80 k-points, further k-points of its own for the field's response, spin-polarised): 3.3 min on 16 vCPUs (AMD EPYC).", "Together these used 18 vCPU-hours."]}}